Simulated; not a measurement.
{"fragment": "SiH4", "formula": "SiH4", "covered_by": "F*, 21 in the cell, or 15.4 a nm²", "face": "C54-TiSi₂(111)", "about": "Part of a network of reactions for the thermal atomic layer deposition of TiSi2 on itself. The slab was cut from the crystal at rev-vdW-DF2's lattice (a = 4.805, b = 8.267, c = 8.541 Å), and is 6.9 Å thick, with its lowest 42% of atoms held and Si outermost. In rev-vdW-DF2 it had the lowest surface energy of 26 endings of 9 low-index faces that aren't polar, each in its smallest cell, at chemical potentials midway between those of the film's equilibria with its two neighbouring solids. In rev-vdW-DF2's tests of this slab with Cl, CO and an adatom, a finer k-mesh than the energies' moved an energy of adsorption by up to 0.01 eV (1.1%), a wider cell (where the site was the same) by 0.006 eV (0.5%), and more held layers by 0.04 eV (3.5%), where the percentages are of those energies' mean size. The film is taken to be this form of the crystal, though it may grow in another, or be amorphous.", "method": "Plane-wave PAW DFT in our DFT code. rev-vdW-DF2 made the structures and vibrations, from starts that learned potentials proposed, and r²SCAN+rVV10, optB88-vdW and RPBE are single points on those structures. optB88-vdW is close kin to rev-vdW-DF2, so their agreement shows little. RPBE has no dispersion, so it binds large fragments too weakly, to the slab and to each other. A star marks what is adsorbed. Energies are electronic, with no zero-point energy unless they say so. PET-MAD ran with D3 dispersion. The slab is Ti24Si48, with its lowest 30 atoms held, in a cell of 1.36 nm² by 25 Å, with a dipole correction. Its k-mesh is 2×2 shifted for structures and 3×3 for energies, which are extrapolated from a Gaussian smearing of 0.2 eV. Each energy had a search for lower electronic states. rev-vdW-DF2's also tested for a magnet, and the other methods have spin only where it found one. In a bond or a structure the slab's atoms are marked (s) and the layer's (l), and z is from the slab's highest atom under the layer alone. Atoms count as bonded within 1.22 times the sum of their covalent radii plus 0.1 Å, and hollows of different stacking aren't told apart. Wavenumbers are with the slab held still, so by the reduced mass the stretch of a bond to one of its atoms is too low, by up to about half where that atom is much the lighter. The layer is held still too, so the stretch of a heavy atom's bond to one of its light atoms can be several times too low. The layer's copies are spectators, and whatever the equation names is added to them. Every structure has that same count, which stay whole on the slab but are arranged anew, and its energy is taken against the layer alone, as its own search arranged it, which needn't be the lowest way. What is added can squeeze the spectators into the rest of a small cell, which can cost more than on a wide face at this coverage. Only a metal atom that is added, bare or in a complex, may bond to spectators, and not if one of its ligands is their like. Any other bond to one counts as another species, and so as another step. Whether such a layer would form, or last at a process's temperature, isn't tested here.", "the_layer_alone_in_rev-vdW-DF2": {"copies_by_their_bonds": {"F to 1 Si and 1 Ti": 11, "F to 1 Si": 9, "F to 2 Ti": 1}, "it_rebuilds_the_face": "It moves atoms of the slab by up to about 1.7 Å."}, "known_errors": ["Against 9 binding energies of H, O and small molecules on Ru, Rh and Ir, derived from measurements, the mean absolute error was 0.33 eV (29% of the mean size) in rev-vdW-DF2, 0.49 (43%) in r²SCAN+rVV10, 0.33 (29%) in optB88-vdW and 0.29 (25%) in RPBE. In rev-vdW-DF2, all of them were too strong. RPBE's error is mostly that of NH₃ and two alkanes, which it binds too weakly or not at all. In rev-vdW-DF2, 7 differences between them of over 0.2 eV (0.61 on average) were 25% off, and 100% had the right sign. So rev-vdW-DF2 missed our pass mark (0.2 eV and 25%, with differences under 50% off and 85% right in sign). Trends between faces are barely tested. No measured case had a halogen, a precursor or a large ligand, or was on Mo or a compound.", "That check is of clean faces. Among spectators only two values were checked, water's binding among O on Ru and CO's barrier to burning among O on Rh (with 0.44 of a layer, against the measured 0.5), and the mean absolute error was 0.18 eV (20% of the mean size) in rev-vdW-DF2, 0.33 (37%) in r²SCAN+rVV10, 0.18 (21%) in optB88-vdW and 0.27 (30%) in RPBE. These are too few for a pass.", "A lower arrangement may exist. A fragment that is no step's reactant has seldom had such a start.", "Of 161 random states and tops on covered faces, a search twice as long from another seed found one lower by over 0.1 eV for 29 (18%), by 1.12 eV at most, and only a higher one for 25. It found one for 1 of the 2 that had none.", "In 14 random cases with no spin in the narrower cells, VASP's r²SCAN+rVV10 gave the saddles' heights over their two ends within 0.008 eV of this program's on average (1.0% of their mean size), and 0.04 eV at worst."], "search": "The learned potential PET-MAD relaxed 112 starts, and then 64 changes to the lowest. The starts brought the free molecule down onto the layer or into a hole in it, or took its poses from the clean face, so a lower form may lie behind a barrier. One more had DFT's state on the clean face, held while the spectators settled. Some were set aside, as one of the slab's atoms left its site (14 starts); it broke up (2 starts). Another learned potential relaxed the lowest again. DFT relaxed 7 of the proposed structures. The given state is from one that was taken from the path of a step.", "reaction": "SiH4(g) → SiH4*", "its_energy_eV": {"covered": {"rev-vdW-DF2": -0.25, "r²SCAN+rVV10": -0.26, "optB88-vdW": -0.35, "RPBE": 0.16, "range": "0.51 eV, 200% of their mean size (0.10 eV without RPBE)", "signs": "differ, but only by RPBE's"}}, "in_rev-vdW-DF2": {"bonded": "it lies clear of the slab", "bonds_to_the_slab_Å": "none, and the nearest contact is 3.39 Å", "own_bonds_Å": {"Si1–H2": 1.49, "Si1–H3": 1.49, "Si1–H4": 1.49, "Si1–H5": 1.5}, "bader_charge_e": 0.03, "bader_charges_e": {"Si1": 2.63, "H2": -0.65, "H3": -0.64, "H4": -0.65, "H5": -0.66}, "work_function_eV": {"the_layer_alone": 6.47, "with_it": 6.39}, "wavenumbers_cm-1": "41 65 77 122 185 230 879 886 890 943 952 2131 2167 2187 2201", "to_the_nearest_spectators_Å": ["Si1–F(l) 3.17", "Si1–F(l) 3.22", "H5–F(l) 3.27"], "structure_Å": "Si1 0.00 0.00 2.30; H2 -1.08 -0.92 1.83; H3 -0.43 0.75 3.50; H4 1.22 -0.80 2.60; H5 0.31 0.96 1.19; F(l) -2.62 1.69 1.69; F(l) 1.21 -1.31 -0.39; F(l) -0.14 3.89 -0.18"}, "notes": ["So that value says nothing of the layer's effect, and isn't given."], "notes_on_the_results": {"doubts": ["SiH4*, with the layer, moves an atom of the slab by about 1.8 Å, so it doesn't simply lie on the face as that was cut."]}, "run_times": ["a search for a fragment's layers with the learned potential PET-MAD (102 atoms): 4,499 s on 16 vCPUs (AMD EPYC).", "anneals by molecular dynamics, and relaxations with a learned potential, and not DFT (93 atoms): 82 s on one shared H100.", "relaxations with a learned potential, and not DFT, 2 runs (93 to 98 atoms): 3 to 4 s each on one shared H100.", "rev-vdW-DF2 relaxation of a slab in our DFT code, 12 runs (93 to 98 atoms): 28 to 655 s each on 16 vCPUs (AMD EPYC, Intel Xeon).", "rev-vdW-DF2 single point on a slab in our DFT code, with a search for lower electronic states, 6 runs (93 to 98 atoms): 26 to 651 s each on 16 vCPUs (AMD EPYC, Intel Xeon).", "a search for a fragment's poses with the learned potential PET-MAD (77 atoms): 201 s on 16 vCPUs (AMD EPYC).", "a search for a fragment's poses among spectators with the learned potential PET-MAD (98 atoms): 814 s on 16 vCPUs (Intel Xeon).", "a search for spectators' places around a held fragment with the learned potential PET-MAD (98 atoms): 304 s on 16 vCPUs (Intel Xeon).", "r²SCAN+rVV10 single point on a slab in our DFT code, with a search for lower electronic states, 3 runs (93 to 98 atoms): 150 to 376 s each on 16 vCPUs (AMD EPYC, Intel Xeon).", "optB88-vdW single point on a slab in our DFT code, with a search for lower electronic states, 3 runs (93 to 98 atoms): 48 to 92 s each on 16 vCPUs (AMD EPYC, Intel Xeon).", "RPBE single point on a slab in our DFT code, with a search for lower electronic states, 3 runs (93 to 98 atoms): 30 to 82 s each on 16 vCPUs (AMD EPYC, Intel Xeon).", "rev-vdW-DF2 force constants of an adsorbate by finite differences in our DFT code (98 atoms): 318 s on 16 vCPUs (AMD EPYC)."]}